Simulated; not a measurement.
{"formula": "La2GeSi", "space_group": "Amm2", "property": "optical response and colour of a metal", "method": {"name": "r²SCAN", "program": "dft", "known_error": "In our tests on 21 metals, its reflectance near 633 nm missed the measured one by 4 percentage points in the median, but by 19 to 28 in copper, TiN and AuAl₂, and in an earlier test by 38 in VN."}, "notes": ["The spectrum is that of independent particles, without local fields or spin–orbit coupling. The free electrons' damping isn't calculated, but taken as 0.1 eV. The transitions between bands are smeared by 0.1 eV, and their lifetimes, which would smooth peaks and dips, are left out.", "A reflectance is a flat surface's at normal incidence, and the colour is that of its mirror reflection in daylight. They and ε are means over polarisations. The film is free-standing and has that mean ε, and the sunlight is AM1.5G. The sphere is far smaller than the wavelength, and a value for a range is a mean over photon energy. The dip is the lowest clear local minimum from 390 to 750 nm, and its place is only rough.", "r²SCAN misplaces the f levels of La, so the transitions from or to them are unreliable.", "The lowest plasmon is taken as the first energy at which ε₁ rises through zero with an ε₂ under 2, or under 5 if that zero is sharp. The strongest peak of energy loss can lie far higher. Over 8 eV ε₁ often grazes zero, so the plasmon can be many eV wide, and another zero could have counted. Its energy hasn't been tested against measurement."], "values": {"unscreened_plasma_energy_of_free_electrons_eV": 2.91, "least_unscreened_plasma_energy_over_polarisations_eV": 2.5, "polarisation_of_plasmon_and_onset": "along c", "lowest_plasmon_eV": 13.22, "interband_onset_eV": null, "reflectance_percent": {"450 nm": 42, "550 nm": 44, "633 nm": 45, "650 nm": 45}, "permittivity_at_633_nm": {"ε1": 5.7, "ε2": 16}, "dip_in_reflectance": {"wavelength_nm": 460, "reflectance_percent": 42}, "interband_ε2": {"0.5 eV": 30, "0.75 eV": 24, "1 eV": 21, "1.25 eV": 18, "1.5 eV": 18, "2 eV": 16, "3 eV": 15, "5 eV": 8.8}, "colour_CIELAB": {"L*": 72, "a*": 1, "b*": 2, "C*": 2}, "sunlight_absorbed_by_an_opaque_piece_percent": 52, "daylight_through_a_10_nm_film_percent": 30, "width_of_hyperbolic_range_eV": 0.0, "absorption_of_a_small_sphere_in_water_um2_per_um3": {"400 to 700 nm": 13, "700 to 1350 nm": 6.1}, "mean_interband_ε2_from_800_to_2500_nm": 22}, "structure": {"cell": {"a": 6.713, "b": 4.598, "c": 13.669}, "sites": [["La", "2a", 0, 0, 0], ["La", "2a", 0, 0, 0.272], ["La", "2b", 0.5, 0, 0.0976], ["La", "2b", 0.5, 0, 0.8203], ["Ge", "4c", 0.3055, 0, 0.4521], ["Si", "4c", 0.1843, 0, 0.6435]], "relaxed_in": "r²SCAN", "starting_structure": "a calculated one from the Open Quantum Materials Database"}, "ground_state": {"method": "r²SCAN", "program": "dft", "energy_above_hull_meV_per_atom": 16, "magnetic_order": "none"}, "notes_on_the_results": {"notes": ["The free electrons' plasma energy is 2.91 eV (2.9 along a, 2.5 along b and 3.3 along c). The plasmon is given for light polarised along c, where the crystal conducts best. That polarisation's ε₁ first rises through zero at 0.83 eV, but with an ε₂ of 23 that is too damped to count as a plasmon. The lowest zero that is sharp, or has little loss, is the plasmon at 13.22 eV.", "Up to 8 eV, the mean ε₂ of the transitions between bands has a local peak of 17 at 3.2 eV. For light polarised along c, the ε₂ of the transitions between bands is already over 1 at 0.3 eV, the lowest energy that is looked at, so no onset is given. A clear window, in which it stays under 1 just above the plasmon, is looked for only where the plasmon lies under 5 eV.", "At 633 nm, depending on the polarisation, it reflects 47% along a, 42% along b and 48% along c, a contrast of 6 points.", "The absorption of a small sphere of it in water has no strong, clear peak between 0.5 and 5 eV, but rises to 58 μm² per μm³ by 5 eV. The sphere's plasmon needs ε₁ near −3.5 and a small ε₂.", "From 3.32 eV to 3.81 eV, ε₁ is negative for one polarisation and positive for another, and that is the widest of several such stretches. But to count as hyperbolic it has to be larger in size than ε₂ in both, and no such range is 0.05 eV wide. Within that stretch it comes nearest at 3.64 eV, where ε is −2.3 + 14i along a, 2.6 + 15i along b and −0.62 + 16i along c."]}, "run_times": {"this_property": ["r²SCAN single point with independent-particle optics (8 atoms, 320 k-points, 80-point k-mesh for the optics, 149 bands, k·p interpolation between the k-points): 91 s on 4 vCPUs (AMD EPYC)."]}}